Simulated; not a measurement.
{"formula": "TlLaMgBr6", "space_group": "P-31c", "property": "electric field gradients and quadrupole couplings", "method": {"name": "r²SCAN+rVV10", "program": "dft", "known_error": "In our tests on 74 crystals, 83 quadrupole couplings of various elements lay typically 10% from the measured ones, and within 25% four times in five, though small ones can be far off."}, "notes": ["The gradients are for atoms at rest. Vzz is the tensor's principal value of largest size. A coupling is the size of eQVzz/h, for the isotope's tabulated quadrupole moment Q (Stone, IAEA, INDC(NDS)-0833, 2021).", "Spin–orbit coupling is left out, which can move the gradients at and beside Tl. In our tests it moved some heavy elements' by next to nothing, and Bi's in Bi₂Se₃ by over half.", "The remaining notes are on the crystal's structure and ground state.", "Without spin–orbit coupling, the gap in r²SCAN+rVV10 of a halide of Tl or Pb is typically about 10% too narrow.", "With spin–orbit coupling a gap in r²SCAN+rVV10 is usually too narrow, so it needn't be nearer the real one than the gap without."], "values": {"sites": {"Tl": {"Vzz_1e21_V_per_m2": 0.0}, "La": {"Vzz_1e21_V_per_m2": 3.61, "asymmetry": 0.0, "isotope": "139La", "quadrupole_coupling_size_MHz": 18.0, "highest_NQR_line_MHz": 3.85}, "Mg": {"Vzz_1e21_V_per_m2": -0.138, "asymmetry": 0.0, "isotope": "25Mg", "quadrupole_coupling_size_MHz": 0.666, "highest_NQR_line_MHz": 0.2}, "Br": {"Vzz_1e21_V_per_m2": -9.55, "asymmetry": 0.62, "Vzz_axis": "at 86° to its shortest bond (to Mg)", "isotope": "79Br", "quadrupole_coupling_size_MHz": 71.3, "highest_NQR_line_MHz": 37.8}}}, "structure": {"cell": {"a": 7.318, "c": 13.644}, "sites": [["Tl", "2b", 0, 0, 0], ["La", "2c", "1/3", "2/3", 0.25], ["Mg", "2d", "2/3", "1/3", 0.25], ["Br", "12i", 0.0269, 0.3836, 0.6331]], "relaxed_in": "r²SCAN+rVV10", "starting_structure": "a calculated one from the Alexandria database"}, "ground_state": {"method": "r²SCAN+rVV10", "program": "dft", "energy_above_hull_meV_per_atom": 81, "magnetic_order": "none"}, "notes_on_the_results": {"notes": ["By Löwdin's projections, Br's p orbital along the axis of Vzz holds 1.90 electrons, and the two across it 1.80 each on average. These counts move charge from anions to cations, so they compare only between sites with like neighbours, and to about 0.03 electron. In our tests an imbalance of under 0.2 electron followed the gradient poorly.", "At Tl, Vzz is under 0.005 in size, and is counted as zero."]}, "run_times": {"this_property": ["r²SCAN+rVV10 single point with electric field gradients (18 atoms, 75 k-points): 14 s on 16 vCPUs (Intel Xeon).", "r²SCAN+rVV10 single point (18 atoms, 75 k-points): 15 s on 16 vCPUs (Intel Xeon).", "Together these used 7.7 vCPU-minutes."]}}